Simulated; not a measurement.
{"formula": "Na3OsO4(OH)2", "space_group": "P2_1/m", "property": "Mössbauer parameters", "of": {"nucleus": "189Os"}, "method": {"name": "r²SCAN", "program": "dft", "known_error": "These runs use the DFT code's usual PAW data, as the ground state did."}, "notes": ["The parameters are for atoms at rest. Velocities are for the γ ray of 36.2 keV. The coupling is eQVzz, for the ground level's tabulated quadrupole moment Q of +860 mb (Stone, IAEA, INDC(NDS)-0833, 2021).", "The hyperfine field rests on the calculated magnetic order, leaves out its orbital and dipolar parts, which can be as large, and isn't given as a value. It has hardly been tested at this nucleus, and may be several times off.", "The isomer shift is against a source of ¹⁸⁹Ir, from the density at the nucleus by a straight line that is fitted to the measured shifts of 5 sites. So few sites, none of them in an alloy, make the known error itself unsure, and three of them are complex ions, which we calculated in salts of our own choice. We haven't compared this nucleus's calculated couplings with measured ones.", "Spin–orbit coupling is left out, which can move the gradients at and beside Os. In our tests it moved some heavy elements' by next to nothing, and Bi's in Bi₂Se₃ by over half.", "The gradients are those of the magnetic state, whose order, uneven filling of the orbitals or slight distortion can give a site a gradient or an asymmetry that the structure's symmetry forbids.", "The gradient at Os depends on how its open d shell is filled, which spin–orbit coupling, left out here, can change. In our tests on four salts of Fe with nearly degenerate d orbitals, the splittings were mostly 1.6 to 3 times too large.", "The remaining notes are on the crystal's structure and ground state.", "The magnetic orders were compared without spin–orbit coupling, which is strong on Os, and can change which is lowest.", "r²SCAN can choose the wrong magnetic order, or give one to a crystal that really has none."], "caution": "The crystal's structure or ground state is in some doubt; see the notes after the results.", "values": {"sites": {"Os": {"isomer_shift_mm_per_s": -2.06, "quadrupole_coupling_mm_per_s": -9.27, "Vzz_1e21_V_per_m2": -13.0, "asymmetry": 0.63, "Vzz_axis": "towards a neighbouring O", "contact_hyperfine_field_T": null}}}, "structure": {"cell": {"a": 5.72, "b": 9.213, "c": 5.906, "beta": 118.01}, "sites": [["Na", "2e", 0.0179, 0.25, 0.4799], ["Na", "4f", 0.4542, 0.0726, 0.2492], ["Os", "2e", 0.7824, 0.25, 0.8789], ["O", "2e", 0.1322, 0.25, 0.0166], ["O", "2e", 0.4634, 0.25, 0.6077], ["O", "4f", 0.1776, 0.5821, 0.3541], ["O", "4f", 0.2572, 0.6085, 0.9283], ["H", "4f", 0.0149, 0.5288, 0.2505]], "relaxed_in": "r²SCAN", "starting_structure": "a measured one from the Crystallography Open Database"}, "ground_state": {"method": "r²SCAN", "program": "dft", "energy_above_hull_meV_per_atom": 0, "magnetic_order": "antiferromagnetic"}, "notes_on_the_results": {"notes": ["At Os the calculation gives a contact hyperfine field of size 33.8 T.", "By Löwdin's projections in the DFT code, Os's d orbitals hold 5.49 electrons, and dxy + dx²−y² − (dxz + dyz)/2 − dz² is +0.36, with z along the axis of Vzz. These counts move charge from anions to cations, so they compare only between sites with like neighbours, and to about 0.03 electron. A positive imbalance makes Vzz more positive, but uneven p orbitals, which aren't counted, often outweigh it.", "The remaining notes are on the crystal's structure and ground state.", "Without a U, the gap in r²SCAN of a compound with moments on an open d shell can be several times too narrow."]}, "run_times": {"this_property": ["r²SCAN single point with electric field gradients (48 atoms, 72 k-points, spin-polarised): 51 s on 16 vCPUs (Intel Xeon).", "r²SCAN single point (48 atoms, 72 k-points, spin-polarised): 87 s on 16 vCPUs (AMD EPYC).", "Together these used 37 vCPU-minutes."]}}